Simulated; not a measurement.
{"formula": "Hf2TiRh", "space_group": "P4/mmm", "property": "electric field gradients and quadrupole couplings", "method": {"name": "r²SCAN", "program": "dft", "known_error": "In our tests on 74 crystals, none a known magnet or with a U, 83 quadrupole couplings lay typically 10% from the measured ones, but small ones can be far off, and in four salts with nearly degenerate d orbitals Fe's Mössbauer splittings were mostly 1.6 to 3 times too large."}, "notes": ["The gradients are for atoms at rest. Vzz is the tensor's principal value of largest size. A coupling is the size of eQVzz/h, for the isotope's tabulated quadrupole moment Q (Stone, IAEA, INDC(NDS)-0833, 2021).", "Spin–orbit coupling is left out, which can move the gradients at and beside Hf. In our tests it moved some heavy elements' by next to nothing, and Bi's in Bi₂Se₃ by over half.", "The gradients are those of the magnetic state, whose order, uneven filling of the orbitals or slight distortion can give a site a gradient or an asymmetry that the structure's symmetry forbids. Where it makes a site's atoms differ, the largest is given. An NQR line leaves out the hyperfine field of that order, which would split it.", "The remaining notes are on the crystal's structure and ground state.", "r²SCAN can give a metal moments that are too large, or that the real one lacks, and can choose the wrong order."], "caution": "Some of these results are doubtful; see the notes after them.", "structure": {"cell": {"a": 3.312, "c": 6.723}, "sites": [["Hf", "2g", 0, 0, 0.262], ["Ti", "1c", 0.5, 0.5, 0], ["Rh", "1d", 0.5, 0.5, 0.5]], "relaxed_in": "r²SCAN", "starting_structure": "a calculated one from the Alexandria database"}, "values": {"sites": {"Hf": {"Vzz_1e21_V_per_m2": 0.91, "asymmetry": 0.0, "isotope": "177Hf", "quadrupole_coupling_size_MHz": 74.2, "highest_NQR_line_MHz": 15.9}, "Ti": {"Vzz_1e21_V_per_m2": 4.34, "asymmetry": 0.0, "Vzz_axis": "along c", "isotope": "49Ti", "quadrupole_coupling_size_MHz": 25.9, "highest_NQR_line_MHz": 5.56}, "Rh": {"Vzz_1e21_V_per_m2": -9.87, "asymmetry": 0.0}}}, "ground_state": {"method": "r²SCAN", "program": "dft", "energy_above_hull_meV_per_atom": 17, "magnetic_order": "antiferromagnetic"}, "notes_on_the_results": {"notes": ["At Hf and Rh, a coarser mesh of k-points may change the gradient by up to a quarter, or by 0.04 × 10²¹ V/m² where it is small."]}, "run_times": {"this_property": ["r²SCAN single point with electric field gradients, 2 runs (8 atoms, spin-polarised): 27 s (1,600 k-points) and 56 s (2,700 k-points) on 16 vCPUs (AMD EPYC)."]}}